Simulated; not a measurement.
{"formula": "Sr2Au3In", "space_group": "Fmmm", "property": "Mössbauer parameters", "of": {"nucleus": "197Au"}, "method": {"name": "r²SCAN", "program": "dft", "known_error": "Those of linear gold(I) were 11 to 38% too small, and those of square-planar gold(III) up to 1.9 mm/s off, most of all where the measured one is near zero."}, "notes": ["Spin–orbit coupling is left out, which can move the gradients at and beside Au and In. In our tests it moved some heavy elements' by next to nothing, and Bi's in Bi₂Se₃ by over half.", "The line was fitted to shifts from −1.47 to +2.45 mm/s, so one outside that range may be further off."], "structure": {"cell": {"a": 8.069, "b": 9.609, "c": 16.471}, "sites": [["Sr", "8f", 0.25, 0.25, 0.25], ["Sr", "8g", 0.24, 0, 0], ["Au", "8i", 0, 0, 0.1675], ["Au", "16m", 0, 0.247, 0.4157], ["In", "8i", 0, 0, 0.3336]], "relaxed_in": "r²SCAN", "starting_structure": "a calculated one from the Alexandria database"}, "values": {"sites": {"Au1": {"isomer_shift_mm_per_s": null, "quadrupole_splitting_mm_per_s": 2.64, "Vzz_1e21_V_per_m2": 24.5, "asymmetry": 0.3, "Vzz_axis": "along a"}, "Au2": {"isomer_shift_mm_per_s": null, "quadrupole_splitting_mm_per_s": 3.44, "Vzz_1e21_V_per_m2": 31.8, "asymmetry": 0.36, "Vzz_axis": "along a"}}}, "ground_state": {"method": "r²SCAN", "program": "dft", "energy_above_hull_meV_per_atom": 56, "magnetic_order": "none"}, "notes_on_the_results": {"notes": ["The parameters are for atoms at rest. Velocities are for the γ ray of 77.3 keV. The splitting has the sign of eQVzz, for the ground level's tabulated quadrupole moment Q of +547 mb (Stone, IAEA, INDC(NDS)-0833, 2021). A site's number counts its element's sites in the structure's order.", "At Au1 the isomer shift comes out as +4.58 mm/s.", "At Au2 the isomer shift comes out as +4.76 mm/s.", "By Löwdin's projections in the DFT code, Au1's d orbitals hold 9.70 electrons, and dxy + dx²−y² − (dxz + dyz)/2 − dz² is −0.03, with z along the axis of Vzz; Au2's d orbitals hold 9.71 electrons, and dxy + dx²−y² − (dxz + dyz)/2 − dz² is −0.04, with z along the axis of Vzz. These counts move charge from anions to cations, so they compare only between sites with like neighbours, and to about 0.03 electron. A positive imbalance makes Vzz more positive, but uneven p orbitals, which aren't counted, often outweigh it.", "The isomer shift is against a source in Pt, from the density at the nucleus by a straight line that is fitted to the measured shifts of 12 sites. It misses those by nearly a fifth of their range, so the shift isn't given as a value."]}, "run_times": {"this_property": ["r²SCAN single point with electric field gradients (12 atoms, 600 k-points): 92 s on 4 vCPUs (Intel Xeon).", "r²SCAN single point with electric field gradients on a coarser k-mesh as a check (12 atoms, 252 k-points): 50 s on 4 vCPUs (Intel Xeon).", "r²SCAN single point (12 atoms, 252 k-points): 67 s on 4 vCPUs (Intel Xeon).", "Together these used 14 vCPU-minutes."]}}